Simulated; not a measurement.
{"formula": "BiIrSe", "space_group": "P2_13", "property": "Seebeck coefficient against doping and temperature", "of": {"carriers": "holes"}, "method": {"name": "Boltzmann equation at a constant relaxation time, on HSE06's bands with spin–orbit coupling, as our own script fitted them to its levels and r²SCAN's", "program": "The DFT code and BoltzTraP2 26.3.1", "known_error": "In our tests on 16 doped crystals with gaps under 1 eV in r²SCAN, it missed 66 measured coefficients by 20 μV/K in the median, and nine in ten by under 70."}, "notes": ["BoltzTraP2 interpolated the bands from 272 k-points that symmetry leaves distinct, and misses further points near the edges by about 3 meV.", "Each mass is that of one parabolic band with as many holes and the same conductivity or Seebeck coefficient. Those are of the holes alone, and count the undoped crystal's own among them.", "While one sign of carrier conducts, the coefficient depends on how the relaxation time changes with energy, and not on its length. The second set of values has scattering in proportion to the density of states, which in doped crystals missed measurements by more, nearly always falling short, and sometimes had the wrong sign.", "The highest power factor is sought among the dopings of 10¹⁷ to 10²¹ per cm³ that give the coefficient the carriers' own sign, and leave the Fermi level within 0.5 eV of the gap.", "Doping only moves the Fermi level in the static crystal's bands, which is crude at 10²¹ per cm³. Phonon drag and polarons are left out, and whether the crystal can be so doped or so heated isn't calculated.", "The remaining notes are on the crystal's structure and ground state.", "Without spin–orbit coupling, the gap in r²SCAN of a compound of Pb, Bi or Po can be far wider than the real one, as it is in PbTe and Bi₂Te₃.", "With spin–orbit coupling a gap in r²SCAN is usually too narrow, so it needn't be nearer the real one than the gap without."], "caution": "Some of these results are doubtful; see the notes after them.", "structure": {"cell": {"a": 6.345}, "sites": [["Bi", "4a", 0.3703, 0.3703, 0.3703], ["Ir", "4a", 0.0132, 0.0132, 0.0132], ["Se", "4a", 0.6208, 0.6208, 0.6208]], "relaxed_in": "r²SCAN", "starting_structure": "a calculated one from the Materials Project"}, "values": {"net_doping_per_cm3": [1e+18, 1e+19, 1e+20, 1e+21], "seebeck_coefficient_microvolt_per_K": {"300 K": [513, 316, 139, 39], "600 K": [608, 411, 221, 73], "900 K": [546, 465, 272, 101]}, "seebeck_coefficient_with_scattering_by_density_of_states_microvolt_per_K": {"300 K": [458, 263, 91, -3], "600 K": [544, 346, 157, 20], "900 K": [500, 398, 206, 43]}, "conductivity_over_relaxation_time_1e18_per_ohm_m_s": {"300 K": [0.079, 0.78, 7.4, 49], "600 K": [0.067, 0.67, 6.4, 44], "900 K": [0.066, 0.55, 5.3, 39]}, "undoped_seebeck_coefficient_microvolt_per_K": {"600 K": 170, "900 K": 112}, "undoped_seebeck_coefficient_with_scattering_by_density_of_states_microvolt_per_K": {"600 K": 121, "900 K": 151}, "undoped_conductivity_over_relaxation_time_1e18_per_ohm_m_s": {"600 K": 0.00071, "900 K": 0.034}, "undoped_carriers_of_each_sign_per_cm3": {"600 K": 6200000000000000.0, "900 K": 3.7e+17}, "fermi_level_below_the_valence_band_top_eV": {"300 K": [-0.09, -0.03, 0.05, 0.23], "600 K": [-0.24, -0.12, 0.01, 0.22], "900 K": [-0.41, -0.24, -0.05, 0.19]}, "conductivity_mass_in_electron_masses": {"300 K": [0.36, 0.36, 0.38, 0.57], "600 K": [0.42, 0.42, 0.44, 0.64], "900 K": [0.51, 0.52, 0.54, 0.73]}, "seebeck_mass_in_electron_masses": {"300 K": [1.2, 1.2, 1.2, 1.3], "600 K": [1.2, 1.2, 1.2, 1.3], "900 K": [1.3, 1.3, 1.3, 1.2]}, "highest_power_factor_over_relaxation_time_1e10_W_per_m_K2_s": {"300 K": 14, "600 K": 35, "900 K": 51}, "doping_at_that_power_factor_per_cm3": {"300 K": 1e+20, "600 K": 3e+20, "900 K": 4e+20}, "seebeck_coefficient_at_that_power_factor_microvolt_per_K": {"300 K": 136, "600 K": 152, "900 K": 170}, "gap_of_these_bands_eV": 1.0}, "ground_state": {"method": "r²SCAN", "program": "dft", "energy_above_hull_meV_per_atom": 0, "magnetic_order": "none"}, "notes_on_the_results": {"notes": ["The bands are r²SCAN's, corrected by a fit to HSE06's own levels at 34 k-points. Near the edges the fit misses a point that is left out of it by about 5 meV, on average.", "The bands have a gap of 1.00 eV, against a gap of 0.64 eV in r²SCAN with spin–orbit coupling.", "Within 0.3 eV of their top, the valence bands have maxima at a point near k = (0.37, 0, 0.32) (12 valleys, with one spin). Here k is in the reciprocal axes of the conventional cell. Valleys with a barrier of under 15 meV between them count as one. Where the coupling parts the spins, a valley that is named for a point may lie beside it.", "The undoped crystal's own electrons and holes change the coefficient by 10 μV/K or more up to 10¹⁸ per cm³ at 900 K, and the second set's often at heavier doping and lower temperature too. Those values hang on the gap, and on giving electrons and holes the same relaxation time.", "The undoped values hang on the gap, and the coefficient above all on the assumption that electrons and holes have the same relaxation time. At 600 K they hold only for a perfect crystal, since a real one's defects can outnumber so few carriers. At 300 K the gap is too wide for the sums to give them."]}, "run_times": {"this_property": ["r²SCAN+SOC single point with band energies, 9 runs (12 atoms, 5×5×5 k-mesh): from 17 s (bands at 4 k-points) to 71 s (bands at 71 k-points) on 16 vCPUs (AMD EPYC), summing to 5.9 min.", "Gaussian-process model of a hybrid's correction to the bands, 3 runs: 2 s each on 4 vCPUs (AMD EPYC), summing to 6 s.", "HSE06+SOC single point with band energies, 5 runs (12 atoms, 3×3×3 k-mesh, bands at 6 k-points, light settings): 2.0 to 2.5 min each on 32 vCPUs (AMD EPYC), summing to 11 min.", "BoltzTraP2, band interpolation and Boltzmann transport (12 atoms, 18 bands, 272 irreducible k-points): 13 s on 4 vCPUs (AMD EPYC).", "BoltzTraP2, band interpolation and search for valleys (12 atoms, 18 bands, 272 irreducible k-points): 8 s on 4 vCPUs (AMD EPYC).", "Together these used 7.7 vCPU-hours."]}}